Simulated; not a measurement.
{"formula": "CuTaO3", "space_group": "R-3", "property": "Seebeck coefficient against doping and temperature", "of": {"carriers": "holes"}, "method": {"name": "Boltzmann equation at a constant relaxation time, on r²SCAN's bands with spin–orbit coupling", "program": "The DFT code and BoltzTraP2 26.3.1", "known_error": "In our only tests with gaps over 1 eV in r²SCAN, on three oxides and TiCoSb, whose gaps reach 2.2 eV, it fell short of all 14 measured coefficients, typically by a third."}, "notes": ["BoltzTraP2 interpolated the bands from 245 k-points that symmetry leaves distinct, and misses further points near the edges by about 1 meV.", "Each mass is that of one parabolic band with as many holes and the same conductivity or Seebeck coefficient. Those are of the holes alone, and count the undoped crystal's own among them.", "The values without an axis are for grains of all orientations side by side.", "While one sign of carrier conducts, the coefficient depends on how the relaxation time changes with energy, and not on its length. The second set of values has scattering in proportion to the density of states, which in doped crystals missed measurements by more, nearly always falling short, and sometimes had the wrong sign.", "Doping only moves the Fermi level in the static crystal's bands, which is crude at 10²¹ per cm³. Phonon drag and polarons are left out, and whether the crystal can be so doped or so heated isn't calculated.", "The remaining notes are on the crystal's structure and ground state.", "r²SCAN binds monovalent Cu in oxides too weakly against divalent Cu and the metal, by about 0.1 eV for each Cu atom in our test against measurement. So it makes Cu₂O unstable against CuO and Cu, though the real one is stable.", "r²SCAN puts Cu's and Ag's filled d levels too high, so such a compound's gap is typically 0.8 to 1.5 eV too narrow, and can close."], "caution": "Some of these results are doubtful; see the notes after them.", "values": {"net_doping_per_cm3": [1e+18, 1e+19, 1e+20, 1e+21], "seebeck_coefficient_microvolt_per_K": {"300 K": [857, 659, 460, 262], "600 K": [904, 706, 508, 309], "900 K": [594, 728, 533, 334]}, "seebeck_coefficient_with_scattering_by_density_of_states_microvolt_per_K": {"300 K": [851, 652, 454, 260], "600 K": [901, 702, 504, 305], "900 K": [224, 718, 531, 332]}, "seebeck_coefficient_by_axis_microvolt_per_K": {"a": {"300 K": [853, 655, 456, 257], "600 K": [899, 701, 502, 304], "900 K": [579, 724, 530, 331]}, "c": {"300 K": [880, 682, 484, 289], "600 K": [927, 729, 530, 332], "900 K": [656, 742, 547, 348]}}, "conductivity_over_relaxation_time_1e18_per_ohm_m_s": {"300 K": [0.0021, 0.021, 0.21, 2.0], "600 K": [0.0014, 0.014, 0.14, 1.4], "900 K": [0.0014, 0.011, 0.11, 1.1]}, "conductivity_over_relaxation_time_by_axis_1e18_per_ohm_m_s": {"a": {"300 K": [0.0026, 0.026, 0.26, 2.5], "600 K": [0.0018, 0.018, 0.18, 1.7], "900 K": [0.0017, 0.013, 0.13, 1.3]}, "c": {"300 K": [0.00091, 0.0091, 0.091, 0.89], "600 K": [0.0008, 0.008, 0.079, 0.79], "900 K": [0.0008, 0.0067, 0.067, 0.66]}}, "undoped_seebeck_coefficient_microvolt_per_K": {"900 K": -708}, "undoped_seebeck_coefficient_with_scattering_by_density_of_states_microvolt_per_K": {"900 K": -867}, "undoped_seebeck_coefficient_by_axis_microvolt_per_K": {"a": {"900 K": -718}, "c": {"900 K": -660}}, "undoped_conductivity_over_relaxation_time_1e18_per_ohm_m_s": {"900 K": 0.0015}, "undoped_conductivity_over_relaxation_time_by_axis_1e18_per_ohm_m_s": {"a": {"900 K": 0.0018}, "c": {"900 K": 0.00074}}, "undoped_carriers_of_each_sign_per_cm3": {"900 K": 1.8e+17}, "fermi_level_below_the_valence_band_top_eV": {"300 K": [-0.21, -0.15, -0.09, -0.03], "600 K": [-0.46, -0.34, -0.22, -0.1], "900 K": [-0.73, -0.55, -0.37, -0.19]}, "conductivity_mass_in_electron_masses": {"300 K": [14, 14, 14, 14], "600 K": [19, 19, 19, 20], "900 K": [25, 25, 25, 26]}, "seebeck_mass_in_electron_masses": {"300 K": [17, 17, 17, 16], "600 K": [12, 12, 12, 12], "900 K": [9.8, 9.8, 9.8, 9.6]}, "highest_power_factor_over_relaxation_time_1e10_W_per_m_K2_s": {"300 K": 14, "600 K": 13, "900 K": 12}, "doping_at_that_power_factor_per_cm3": {"300 K": 1e+21, "600 K": 1e+21, "900 K": 1e+21}, "seebeck_coefficient_at_that_power_factor_microvolt_per_K": {"300 K": 262, "600 K": 309, "900 K": 334}, "gap_of_these_bands_eV": 1.63}, "structure": {"cell": {"a": 5.281, "c": 14.358}, "sites": [["Cu", "6c", 0, 0, 0.12], ["Ta", "6c", 0, 0, 0.3475], ["O", "18f", 0.012, 0.3749, 0.9242]], "relaxed_in": "r²SCAN", "starting_structure": "a calculated one from the Open Quantum Materials Database"}, "ground_state": {"method": "r²SCAN", "program": "dft", "energy_above_hull_meV_per_atom": 146, "magnetic_order": "none"}, "notes_on_the_results": {"notes": ["The undoped crystal's own electrons and holes change the coefficient by 10 μV/K or more up to 10¹⁸ per cm³ at 900 K, and the second set's often at heavier doping and lower temperature too. Those values hang on the gap, and on giving electrons and holes the same relaxation time. r²SCAN usually makes a gap too narrow. HSE06 gives these bands a gap of 2.93 eV.", "The holes are so heavy that they may hop rather than move in bands, which the calculation assumes.", "The bands have a gap of 1.63 eV, against a gap of 1.67 eV without spin–orbit coupling.", "Within 0.3 eV of their top, the valence bands have maxima at a point near k = (0.17, 0.36, 0.52) (6 valleys), at Γ (one valley, 0.03 eV lower), at a point near k = (0.69, −0.38, 0.21) (2 valleys, 0.11 eV lower), at a point near k = (0, 0, 0.54) (2 valleys, 0.11 eV lower) and further off at other points. Here k is in the reciprocal axes of the conventional cell. Valleys with a barrier of under 15 meV between them count as one.", "The undoped values hang on the gap, and the coefficient above all on the assumption that electrons and holes have the same relaxation time. At 900 K the coefficient can be tens of μV/K off, since the sums count no state over 18 kT from the Fermi level. At 300 and 600 K the gap is too wide for the sums to give them.", "The highest power factor is sought among the dopings of 10¹⁷ to 10²¹ per cm³ that give the coefficient the carriers' own sign, and leave the Fermi level within 0.5 eV of the gap. At 300, 600 and 900 K it is still rising at one of those limits.", "The remaining notes are on the crystal's structure and ground state.", "Another structure of this formula, one from the Materials Project in space group C2/m, lies 104 meV per atom below the crystal."]}, "run_times": {"this_property": ["r²SCAN+SOC single point with band energies, 2 runs (10 atoms, 98 k-points): 11 s (bands at 60 k-points) and 73 s (bands at 221 k-points) on 16 vCPUs (Intel Xeon).", "BoltzTraP2, band interpolation and Boltzmann transport (10 atoms, 16 bands, 245 irreducible k-points): 9 s on 4 vCPUs (Intel Xeon).", "BoltzTraP2, band interpolation and search for valleys (10 atoms, 16 bands, 245 irreducible k-points): 2 s on 4 vCPUs (Intel Xeon).", "Together these used 23 vCPU-minutes."]}}